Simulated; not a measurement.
{"formula": "Sr3BiN", "space_group": "Pm-3m", "property": "point defect", "of": {"defect": "interstitial Sr"}, "method": {"name": "HSE06 supercell at one k-point, with the atoms held where r²SCAN+rVV10 left them after a search in PBEsol, and corrected for its size", "program": "VASP 6.6.1, with our DFT code for the band gap and the permittivities, and pydefect 0.10.1 for the correction", "known_error": "This sort of defect wasn't checked systematically, but donors' levels deeper than 0.1 eV were 0.3 eV from measured ones on average, and anion vacancies' 0.5 eV."}, "notes": ["Charges from +2 to 0 were calculated, in a supercell of 50 atoms whose images lie 11.6 Å apart. There, at one mean-value k-point, away from Γ, VASP relaxed seven defect structures with PBEsol, and then, with r²SCAN+rVV10, the best at each charge that the defect held. A relaxation stops, often at its first step in the second functional, once it is predicted to gain under 4 meV more in the first or 8 meV in the second, and that gain is counted. One that runs out of steps may have up to 50 meV left. The size correction (after Kumagai and Oba) uses a static permittivity of 28.", "Only its likeliest places were calculated, so a lower one may have been missed. Only the nearest neighbours are listed, so longer bonds may be left out.", "A shallow level's depth isn't the hybrid's own, since the model takes its mass and permittivity from the study in r²SCAN.", "The remaining notes are on the crystal's structure and ground state.", "The ground state's two gaps alone don't show whether spin–orbit coupling has inverted the bands.", "Without spin–orbit coupling, the gap in r²SCAN+rVV10 of a compound of Pb, Bi or Po can be far wider than the real one, as it is in PbTe and Bi₂Te₃.", "With spin–orbit coupling a gap in r²SCAN+rVV10 is usually too narrow, unless the bands are inverted, so it needn't be nearer the real one than the gap without."], "caution": "Some of these results are doubtful; see the notes after them.", "structure": {"cell": {"a": 5.199}, "sites": [["Sr", "3c", 0, 0.5, 0.5], ["Bi", "1a", 0, 0, 0], ["N", "1b", 0.5, 0.5, 0.5]], "relaxed_in": "r²SCAN+rVV10", "starting_structure": "a calculated one from the Materials Project"}, "values": {"host_band_gap_eV": 0.92, "stable_charges": [2, 1, 0], "further_charges_may_be_stable": true, "transition_levels": [{"charges": "+2/+1", "above_valence_band_eV": 0.9, "below_conduction_band_eV": 0.02, "kind": "shallow donor"}, {"charges": "+1/0", "above_valence_band_eV": 0.92, "below_conduction_band_eV": 0.0, "kind": "shallow donor"}]}, "ground_state": {"method": "r²SCAN+rVV10", "program": "our DFT code", "energy_above_hull_meV_per_atom": 0, "magnetic_order": "none"}, "notes_on_the_results": {"notes": ["VASP then ran HSE06 on two of the defect's structures and on the perfect cell, with the atoms held. Those are the states that were stable in r²SCAN or might become so, and the hybrid hasn't tested any other charge. The valence-band top is the perfect cell's highest level, moved by r²SCAN's step from its k-point to the true top, and the gap of 0.9 eV is HSE06's by our DFT code. These values leave out spin–orbit coupling, which narrows the ground state's gap by 0.21 eV.", "As the Fermi level rises through the gap, the defect's charge goes from +2 to +1, then 0. (+2/+1) is shallow: no deeper state of its electron was found, and a hydrogen-like model with a calculated band mass of 0.32 free-electron masses binds it by roughly 0.022 eV. (+1/0) is shallow: no deeper state of its electron was found, and a hydrogen-like model with a calculated band mass of 0.32 free-electron masses binds it by under 0.01 eV. No negative state was found to be stable in the gap.", "Counting from the valence-band top, the study from r²SCAN+rVV10's energies, in the same gap, has (+2/+1) shallow, about 0.022 eV from the conduction-band bottom by a hydrogen-like model; (+1/0) shallow, under 0.01 eV from the conduction-band bottom by a hydrogen-like model.", "At a charge of +2, it has 2 N at 2.52 Å, 1 Sr at 2.84 Å and 2 Bi at 3.16 Å, and one Sr atom has moved 1.5 Å away from it.", "In HSE06 some of the charge is in a band at a charge of +1, so that state is left out.", "No run was made at a negative charge, since the search stops where PBEsol shows no level of the defect's own for more electrons, so such a state isn't ruled out.", "These further numbers aren't settled. A state at a charge of +1 isn't counted, since some of the charge is in a band. If it is counted, then by HSE06's own states, at +2 and +1, (+2/+1) lies 0.17 eV inside the conduction band. The energy of so spread an electron depends on the cell. At its one k-point, the perfect crystal's lowest empty level lies 0.50 eV above the conduction-band bottom, and the electron gains up to 0.09 eV by exchange with itself.", "The remaining notes are on the crystal's structure and ground state.", "Learned potentials relaxed some other structures of this formula and put them higher, and DFT didn't calculate them, so one may still be lower."]}, "run_times": {"this_property": ["Our DFT code, r²SCAN single point, 2 runs (5 atoms): 5 s (54 k-points) and 6 s (256 k-points) on 4 vCPUs (AMD EPYC).", "Our DFT code, r²SCAN single point with band energies, 3 runs (5 atoms): from 5 s (256 k-points, bands at 2 k-points) to 10 s (256 k-points, bands at 44 k-points) on 4 vCPUs (AMD EPYC), summing to 21 s.", "Our DFT code, HSE06 single point (5 atoms, 108 k-points): 14 s on 16 vCPUs (AMD EPYC).", "Our DFT code, r²SCAN DFPT Γ-point phonons, permittivity and Born charges with their ground state (5 atoms, 256 k-points, 2,048-point k-mesh for the density and further k-points of its own for the field's response): 26 s on 16 vCPUs (AMD EPYC).", "pydefect, finite-size charge corrections, 8 runs: 2 to 3 s each on 4 vCPUs (AMD EPYC), summing to 19 s.", "Its runs, timed or not, include those on the perfect crystal, and the semilocal search for the defect's structures."]}}